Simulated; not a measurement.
{"material": "amorphous SiO₂/largely crystalline HfO₂ with an oxide layer of 50% Ti and 50% U", "family": "dipole layers between amorphous silica and largely crystalline hafnia", "design": {"dopant": "U", "codopant": "Ti", "share": 50}, "added_cations_1e14_per_cm2": {"Ti": 3.63, "U": 3.63}, "method": "Learned potentials made this structure. NEP89 quenched the two films, and PET-MAD relaxed them, and then, with every mass set to 25 u, melted the middle of the stack at 5000 K, held it at 3200 K for 4.5 ps, cooled it to 1400 K in 9 ps and then to 100 K, and relaxed it. r²SCAN at 500 eV (PAW, Γ point, dipole correction) then relaxed it for up to 12 steps, towards 0.12 eV/Å. Atoms tagged 0 stayed where the potentials put them, and those tagged 2 moved as one body. The undoped stacks' and crystalline oxides' values were calculated beforehand in the DFT code, with the same PAW files. A threshold shift is the vacuum step of a blank, which is the same stack with a layer of HfO₂, less this stack's.", "check_against_measurements": "This method missed its check: for six elements, differences between mean shifts were 0.32 V off, where 0.25 was allowed and predicting no change gives 0.44. That supports a large change's direction, and not its size. The other quantities are unchecked. Measured with Ti alone, in other stacks: about +0.25 V for 1 nm of its oxide (Maeng et al., Applied Physics Letters 96, 082905, 2010). No measured shift was compared for U.", "limits": "There is no silicon channel, gate metal or fixed charge, and the layer was put at the interface by hand. The potentials have no explicit long-range electrostatics. PET-MAD's energies favour large dipoles more than r²SCAN's do, so it probably exaggerates differences between layers. The slab's free faces can set its gap. The melt's height is fixed by an assumed volume for each oxide, which the added thickness mostly repeats.", "note": "This is one small glass. Its step scatters from glass to glass by 0.6 to 1.2 V, depending on the layer, so only the mean of many is a prediction. A state's shares are as the DFT code divides it among the atoms, and another division would give other shares.", "zero_of_the_shifts": "The blank only adds HfO₂ to HfO₂, which should shift nothing, yet its vacuum step lies 0.26 ± 0.05 V from that of the stack with no layer, for an unknown cause. So the zero of these shifts is unsure by about that much, and those from the blank were mostly more negative than the measured ones. This layer's mean shift is negative from the blank and positive from the stack with no layer, so the calculation doesn't show which way it moves a threshold.", "threshold_shift_of_all_cells_V": {"mean": -0.193, "standard_error": 0.068, "cells": 116, "mean_from_the_stack_with_no_layer": 0.072}, "r2SCAN": {"vacuum_step_hafnia_less_silica_eV": -0.544, "slab_gap_eV": 0.676, "highest_filled_state_shares": {"O": 0.96, "Si": 0.0, "Hf": 0.04, "U": 0.0, "Ti": 0.0}, "lowest_empty_state_shares": {"O": 0.08, "Si": 0.0, "Hf": 0.0, "U": 0.92, "Ti": 0.0}, "threshold_shift_V": -1.281, "largest_force_left_eV_per_angstrom": 0.114, "dopants": {"Ti": {"effective_coordination_number": 4.25, "oxygen_bond_angstrom": 1.867, "share_of_its_oxygens_on_Si": 0.29, "share_of_its_oxygens_on_Hf": 0.53}, "U": {"effective_coordination_number": 4.75, "oxygen_bond_angstrom": 2.026, "share_of_its_oxygens_on_Si": 0.05, "share_of_its_oxygens_on_Hf": 0.79}}, "Si_O_Si_bridges": 44, "oxygens_on_one_Si": 8, "O_O_bonds": 0}, "structure_from_the_learned_potentials": {"cell_angstrom": [10.5, 10.5, 30.0], "elements": "O Si O O O O O O Si Si O O O Si O O O Si O O Si O O O Si Si O Si Si Si Si O O O O O O Si Si O Si O Si O O O O O Si Si O O O Si O O O Si O O Si O Si O O Si Si O O O O O Hf O O O Hf O O O O O O O O O Hf O Hf O O O O O O O Hf O O O O O Hf O Hf O O O Hf O Hf Hf Hf O O O Hf O Hf Hf O O O Hf Hf O Hf O Hf O O Hf O O O Hf O Hf Hf Hf O Hf O O O O U O O Ti O O O O U O O U O Ti O U Ti O O O Ti O O O O O", "tags": "1100001100011111010100011011000110001000100101011100010010010101011010002121112222112222121221221112211112122222121211112112212221221111121221111111111111111111111111111111", "positions_angstrom": [[1.763, 2.766, 12.877], [0.743, 1.184, 9.486], [7.84, 9.416, 5.824], [8.157, 5.403, 7.613], [1.144, 0.239, 6.07], [3.814, 4.537, 5.811], [7.18, 8.732, 10.4], [6.958, 0.865, 9.778], [5.002, 1.686, 6.346], [2.759, 5.348, 6.774], [5.724, 2.92, 5.6], [3.607, 1.47, 11.525], [4.874, 9.945, 10.309], [4.313, 0.013, 11.708], [9.362, 3.972, 12.17], [6.74, 4.506, 11.985], [7.448, 3.324, 9.121], [10.475, 4.072, 10.895], [1.737, 1.59, 8.192], [3.152, 9.542, 12.224], [8.158, 5.497, 5.985], [0.932, 2.723, 5.872], [3.029, 6.828, 6.192], [9.514, 4.894, 9.872], [8.457, 8.181, 11.28], [9.995, 9.21, 8.876], [9.723, 8.52, 10.301], [3.383, 2.588, 12.668], [6.322, 9.556, 6.39], [4.019, 7.942, 6.808], [8.679, 4.283, 8.663], [5.138, 5.564, 10.212], [8.35, 6.572, 11.597], [1.177, 5.092, 6.672], [6.14, 9.698, 8.008], [0.122, 8.522, 5.828], [3.501, 6.957, 16.575], [4.744, 5.787, 8.67], [5.435, 4.437, 6.055], [9.903, 0.354, 8.926], [8.147, 5.182, 12.441], [5.652, 0.36, 5.729], [0.051, 3.935, 6.45], [3.043, 6.255, 13.518], [9.838, 3.474, 7.845], [5.327, 2.94, 10.288], [8.956, 8.503, 7.864], [1.367, 0.061, 10.53], [1.588, 9.506, 11.802], [6.284, 2.226, 9.216], [4.578, 7.365, 8.244], [5.369, 8.294, 5.976], [9.338, 4.465, 5.496], [5.159, 0.788, 14.315], [8.583, 6.984, 5.585], [2.973, 9.179, 6.717], [0.358, 2.573, 10.321], [1.333, 9.26, 6.674], [5.412, 1.902, 7.891], [4.13, 3.981, 12.241], [9.041, 8.372, 6.242], [5.473, 0.132, 12.851], [1.845, 1.586, 6.573], [1.472, 2.551, 15.481], [5.596, 4.886, 7.617], [5.348, 4.27, 11.198], [6.332, 9.865, 9.612], [3.397, 1.702, 6.163], [1.361, 7.887, 11.678], [3.217, 5.222, 8.356], [0.969, 8.95, 8.231], [6.674, 5.241, 5.356], [6.409, 7.774, 24.218], [5.114, 8.998, 18.46], [10.365, 6.035, 24.591], [9.134, 8.674, 18.649], [4.856, 7.851, 20.354], [4.614, 10.234, 15.366], [2.307, 9.532, 24.638], [5.112, 9.523, 24.587], [2.625, 4.276, 22.814], [10.406, 4.287, 22.628], [4.245, 9.585, 21.061], [7.192, 7.091, 17.524], [2.308, 6.026, 24.632], [7.881, 0.777, 22.827], [6.407, 0.775, 24.214], [7.553, 9.528, 24.644], [10.335, 4.292, 20.511], [10.412, 0.778, 22.631], [6.688, 4.514, 16.213], [10.357, 2.539, 24.582], [2.631, 0.776, 22.823], [3.584, 4.401, 18.609], [5.162, 7.768, 22.629], [7.884, 7.781, 22.833], [1.997, 1.402, 19.926], [2.176, 9.935, 17.238], [1.168, 2.907, 20.806], [5.155, 4.273, 22.622], [2.301, 2.531, 24.633], [7.204, 10.04, 16.603], [5.238, 0.841, 20.513], [1.048, 5.592, 19.563], [2.715, 3.262, 16.99], [10.414, 7.792, 22.638], [0.783, 7.616, 14.229], [7.878, 4.282, 22.821], [3.746, 6.026, 23.105], [7.548, 2.528, 24.633], [8.996, 6.031, 23.117], [1.158, 4.28, 24.211], [7.32, 6.343, 15.645], [5.161, 0.77, 22.626], [9.031, 5.896, 20.951], [5.11, 6.019, 24.583], [0.226, 9.68, 17.888], [0.793, 10.408, 19.644], [7.223, 9.041, 18.298], [4.024, 10.312, 17.3], [5.106, 2.526, 24.58], [8.921, 4.176, 18.95], [6.833, 7.743, 20.056], [1.163, 7.781, 24.221], [1.158, 0.78, 24.216], [8.81, 7.775, 15.167], [3.747, 9.527, 23.11], [7.553, 6.024, 24.642], [8.991, 2.532, 23.108], [3.862, 0.81, 19.108], [10.363, 9.539, 24.602], [3.742, 2.527, 23.103], [9.252, 5.625, 16.673], [3.853, 2.426, 20.997], [9.003, 2.517, 20.904], [7.904, 6.142, 19.279], [1.154, 5.045, 11.384], [6.403, 4.276, 24.21], [8.371, 0.996, 16.04], [9.0, 9.532, 23.122], [2.632, 7.779, 22.826], [4.749, 4.228, 20.306], [9.305, 1.084, 17.936], [6.306, 5.135, 19.519], [1.643, 2.258, 18.223], [6.238, 2.659, 20.19], [0.121, 2.909, 14.134], [9.282, 2.982, 15.46], [7.055, 2.246, 17.374], [5.726, 3.057, 16.081], [0.758, 7.642, 17.345], [4.325, 2.007, 16.887], [4.164, 4.282, 15.643], [3.016, 7.733, 19.343], [2.303, 6.363, 18.211], [9.953, 10.062, 15.934], [1.583, 5.099, 16.781], [8.038, 2.23, 19.165], [5.617, 6.738, 14.731], [1.474, 6.357, 12.717], [0.704, 10.09, 13.041], [10.436, 6.56, 15.591], [9.743, 9.652, 14.028], [7.009, 0.276, 19.606], [4.062, 1.995, 14.019], [8.673, 8.94, 12.679], [4.031, 6.058, 15.084], [0.575, 5.054, 14.037], [8.239, 5.428, 14.006], [9.096, 0.87, 14.038], [6.431, 1.702, 14.903], [4.091, 6.021, 20.962]]}, "structure_after_r2SCAN": {"cell_angstrom": [10.5, 10.5, 30.0], "elements": "O Si O O O O O O Si Si O O O Si O O O Si O O Si O O O Si Si O Si Si Si Si O O O O O O Si Si O Si O Si O O O O O Si Si O O O Si O O O Si O O Si O Si O O Si Si O O O O O Hf O O O Hf O O O O O O O O O Hf O Hf O O O O O O O Hf O O O O O Hf O Hf O O O Hf O Hf Hf Hf O O O Hf O Hf Hf O O O Hf Hf O Hf O Hf O O Hf O O O Hf O Hf Hf Hf O Hf O O O O U O O Ti O O O O U O O U O Ti O U Ti O O O Ti O O O O O", "tags": "1100001100011111010100011011000110001000100101011100010010010101011010002121112222112222121221221112211112122222121211112112212221221111121221111111111111111111111111111111", "positions_angstrom": [[1.662, 2.845, 12.73], [0.712, 1.227, 9.475], [7.84, 9.416, 5.824], [8.157, 5.403, 7.613], [1.144, 0.239, 6.07], [3.814, 4.537, 5.811], [7.098, 8.74, 10.374], [6.92, 0.872, 9.797], [5.002, 1.686, 6.346], [2.759, 5.348, 6.774], [5.724, 2.92, 5.6], [3.534, 1.572, 11.412], [4.797, 9.99, 10.285], [4.24, 0.121, 11.658], [9.311, 4.078, 12.152], [6.689, 4.588, 12.074], [7.448, 3.324, 9.121], [10.441, 4.134, 10.865], [1.737, 1.59, 8.192], [3.084, 9.696, 12.27], [8.158, 5.497, 5.985], [0.932, 2.723, 5.872], [3.029, 6.828, 6.192], [9.482, 4.954, 9.852], [8.386, 8.25, 11.247], [9.995, 9.21, 8.876], [9.675, 8.556, 10.301], [3.289, 2.699, 12.539], [6.322, 9.556, 6.39], [4.019, 7.942, 6.808], [8.679, 4.283, 8.663], [5.185, 5.603, 10.197], [8.305, 6.643, 11.559], [1.177, 5.092, 6.672], [6.14, 9.698, 8.008], [0.122, 8.522, 5.828], [3.368, 7.158, 16.462], [4.744, 5.787, 8.67], [5.435, 4.437, 6.055], [9.903, 0.354, 8.926], [8.106, 5.296, 12.45], [5.652, 0.36, 5.729], [0.051, 3.935, 6.45], [2.979, 6.401, 13.385], [9.838, 3.474, 7.845], [5.363, 2.979, 10.317], [8.956, 8.503, 7.864], [1.327, 0.141, 10.551], [1.525, 9.621, 11.838], [6.276, 2.239, 9.222], [4.578, 7.365, 8.244], [5.369, 8.294, 5.976], [9.338, 4.465, 5.496], [5.056, 0.98, 14.226], [8.583, 6.984, 5.585], [2.973, 9.179, 6.717], [0.299, 2.629, 10.292], [1.333, 9.26, 6.674], [5.412, 1.902, 7.891], [4.04, 4.091, 12.141], [9.041, 8.372, 6.242], [5.41, 0.308, 12.782], [1.845, 1.586, 6.573], [1.432, 2.729, 15.335], [5.596, 4.886, 7.617], [5.346, 4.325, 11.199], [6.268, 9.891, 9.606], [3.397, 1.702, 6.163], [1.317, 8.013, 11.643], [3.217, 5.222, 8.356], [0.969, 8.95, 8.231], [6.674, 5.241, 5.356], [6.099, 8.132, 24.06], [4.917, 9.347, 18.338], [10.056, 6.394, 24.433], [8.918, 8.873, 18.499], [4.616, 8.197, 20.231], [4.484, 10.455, 15.288], [1.998, 9.89, 24.48], [4.802, 9.881, 24.429], [2.316, 4.634, 22.656], [10.097, 4.645, 22.47], [3.965, 9.932, 20.891], [6.9, 7.436, 17.356], [1.998, 6.384, 24.474], [7.572, 1.135, 22.669], [6.098, 1.133, 24.056], [7.244, 9.886, 24.486], [10.091, 4.656, 20.381], [10.103, 1.137, 22.473], [6.507, 4.82, 16.012], [10.048, 2.897, 24.424], [2.322, 1.135, 22.665], [3.374, 4.688, 18.487], [4.853, 8.127, 22.471], [7.575, 8.14, 22.675], [1.758, 1.7, 19.787], [1.969, 10.146, 17.063], [0.89, 3.233, 20.573], [4.845, 4.631, 22.463], [1.992, 2.889, 24.475], [7.039, 10.299, 16.451], [4.972, 1.178, 20.381], [0.822, 5.963, 19.46], [2.578, 3.532, 16.906], [10.105, 8.151, 22.48], [0.663, 7.65, 14.128], [7.569, 4.641, 22.663], [3.436, 6.384, 22.946], [7.239, 2.886, 24.475], [8.687, 6.39, 22.959], [0.848, 4.638, 24.053], [7.142, 6.665, 15.542], [4.851, 1.128, 22.468], [8.749, 6.246, 20.785], [4.801, 6.377, 24.425], [0.051, 9.874, 17.782], [0.609, 10.662, 19.502], [7.021, 9.37, 18.198], [3.797, 10.588, 17.177], [4.797, 2.885, 24.422], [8.697, 4.471, 18.815], [6.595, 8.082, 19.907], [0.854, 8.14, 24.063], [0.849, 1.138, 24.058], [8.736, 8.033, 15.088], [3.438, 9.885, 22.952], [7.244, 6.382, 24.484], [8.682, 2.89, 22.95], [3.624, 1.135, 18.952], [10.054, 9.898, 24.444], [3.432, 2.885, 22.945], [8.994, 5.924, 16.654], [3.593, 2.766, 20.825], [8.743, 2.857, 20.764], [7.676, 6.484, 19.117], [1.106, 5.128, 11.333], [6.094, 4.634, 24.051], [8.198, 1.249, 15.94], [8.691, 9.89, 22.964], [2.323, 8.137, 22.668], [4.541, 4.578, 20.212], [9.069, 1.352, 17.872], [6.07, 5.479, 19.363], [1.457, 2.481, 18.032], [6.005, 2.989, 20.034], [0.062, 2.996, 14.018], [9.275, 3.179, 15.367], [6.898, 2.57, 17.202], [5.567, 3.33, 15.907], [0.571, 7.834, 17.162], [4.198, 2.293, 16.753], [4.001, 4.518, 15.489], [2.801, 8.089, 19.129], [2.131, 6.628, 18.109], [9.794, 10.35, 15.871], [1.38, 5.322, 16.705], [7.803, 2.54, 19.039], [5.493, 7.028, 14.553], [1.4, 6.468, 12.64], [0.599, 10.185, 13.057], [10.253, 6.652, 15.485], [9.571, 9.814, 13.991], [6.774, 0.618, 19.476], [3.94, 2.158, 13.916], [8.558, 9.059, 12.621], [3.932, 6.298, 14.968], [0.512, 5.109, 13.99], [8.259, 5.66, 13.997], [8.941, 1.052, 13.936], [6.306, 1.945, 14.779], [3.81, 6.368, 20.777]]}, "run_times": ["melt and quench of 2 cells with the learned potential PET-MAD, 64 runs (172 atoms): 2,239 to 7,518 s each on 4 vCPUs (AMD EPYC, Intel Xeon).", "r²SCAN relaxation, 127 runs (172 atoms): 419 to 7,161 s each on 16 vCPUs (AMD EPYC, Intel Xeon).", "HSE06 single point, 3 runs (172 atoms): 728 to 854 s each on 16 vCPUs (AMD EPYC)."]}